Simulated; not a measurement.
{"material": "amorphous Sb₃₁Te₃₇Se₃₂", "family": "selector and phase-change alloys", "design": {"base": "Sb", "second": "Te", "second_percent": 37, "third": "Se", "third_percent": 32, "fourth": null, "fourth_percent": 0}, "nominal_atomic_percent": {"Sb": 31.0, "Se": 32.0, "Te": 37.0}, "method": "One cell of this glass, which learned potentials quenched from the melt and DFT then relaxed. One cell's values scatter about the glass's. The melts were cooled under a load, which was chosen to bring six trial glasses near their measured densities. So fast a quench leaves more disorder than a real glass has, and the composition may really crystallise or unmix. VASP then calculated the cells in r²SCAN+rVV10 at one k-point, without spin. A cell counts as relaxed if no force is over 0.15 eV/Å. A learned potential proposes how the ions follow a strain or a field, and directions in which it slides are pinned. That can leave one cell's modulus a fifth too high. The moduli are Voigt's averages, an upper bound. Neighbours are counted within 0.4 Å of the sum of their covalent radii but not across four-membered rings, and their means are over the atoms. The mean bond length averages each kind of bond's median. The formation energy is from the elements' crystals and molecules, whose runs had their own cutoff and k-meshes, with no correction. The electrons' responses are plain r²SCAN's. The spectrum is of independent electrons on a finer mesh, with the empty bands raised by HSE06's shift. Tauc's line is fitted where α is 100,000 to 400,000 per cm. The index is at 1550 nm, from that spectrum alone. The index leaves out the defects' absorption, below the Tauc gap or under 0.25 eV in r²SCAN. A nearly gapless cell's index can be a fifth from the others'.", "check_against_measurements": {"summary": "Against measurements on chalcogenide films and glasses, this method's mean error, and its root-mean-square error in a change, were: density 3% low and 4% (32 cases, and 1 with no value); Young's modulus 14% low and 20% (32 cases); index 7% high and 11% (18 cases); dielectric constant κ 4% high and 24% (8 cases, and 2 with no value); Tauc gap 22% low and 29% (27 cases). Over amorphous materials of all sorts, they were 1% high and 2% for 50 bond lengths, and 1% high and 13% for 53 coordination numbers. Between like materials the Tauc gap did no better than predicting no change. There were too few cases to judge dielectric constant κ. No formation energy or thermal conductivity was compared.", "properties": {"density": {"bar": "met", "least_change_taken_as_resolved": "10%"}, "Young's modulus": {"bar": "missed, with an error in a change of 20%, against a bar of 13% and 44% for predicting no change", "least_change_taken_as_resolved": "22%"}, "refractive index": {"bar": "missed, with an error in a change of 11%, against a bar of 3.5% and 22% for predicting no change", "least_change_taken_as_resolved": "13%"}, "mean bond length": {"bar": "missed, with an error in a change of 2.7% among films, against a bar of 2% and 22% for predicting no change", "least_change_taken_as_resolved": "4%"}, "mean coordination number": {"bar": "missed, with an error in a change of 13% (15% among films), against a bar of 10% and 69% for predicting no change", "least_change_taken_as_resolved": "17%"}}, "failed": {"Tauc gap, between like materials": "an error in a change of 29%, against a bar of 9% and 24% for predicting no change"}}, "atoms_in_the_cell": {"Sb": 32, "Se": 33, "Te": 38}, "density_g_per_cm3": 5.534, "youngs_modulus_gpa": 19.705, "mean_coordination": 2.505, "mean_bond_length_angstrom": 2.776, "formation_energy_ev_per_atom": -0.069, "bulk_modulus_gpa": 16.143, "shear_modulus_gpa": 7.599, "failures": [], "structure_from_the_learned_potential": {"cubic_cell_side_angstrom": 14.849, "positions_angstrom": {"Sb": [[0.852, 7.533, 4.673], [1.932, 3.189, 7.369], [6.563, 4.541, 9.209], [11.515, 12.926, 10.447], [11.778, 8.942, 12.962], [12.383, 7.432, 2.162], [7.34, 12.987, 10.89], [3.529, 12.753, 7.438], [7.891, 9.457, 13.456], [13.269, 0.765, 8.327], [2.336, 6.015, 1.428], [11.551, 11.623, 1.082], [14.283, 3.378, 0.526], [14.777, 7.918, 10.302], [11.673, 9.567, 8.768], [8.194, 14.602, 4.868], [5.118, 1.111, 9.501], [14.321, 10.802, 5.165], [11.04, 5.932, 10.133], [10.194, 2.762, 5.769], [11.953, 2.707, 11.891], [8.468, 6.625, 3.768], [6.365, 3.31, 3.227], [4.993, 11.753, 14.498], [11.109, 13.364, 4.391], [0.261, 12.053, 8.729], [7.77, 2.971, 12.983], [0.466, 12.318, 0.292], [13.832, 3.747, 5.18], [10.642, 3.226, 1.129], [2.842, 3.096, 13.876], [1.636, 1.431, 10.847]], "Se": [[2.769, 11.847, 9.705], [8.484, 1.768, 3.124], [2.736, 0.582, 8.44], [12.187, 3.603, 7.276], [14.795, 5.738, 2.572], [9.975, 13.559, 2.084], [0.996, 13.088, 6.423], [13.264, 6.689, 12.035], [7.011, 10.539, 0.833], [6.206, 13.313, 8.571], [7.478, 4.794, 1.359], [11.989, 0.897, 5.137], [13.019, 10.569, 10.813], [14.607, 14.209, 10.28], [1.642, 14.701, 0.092], [3.871, 3.299, 10.408], [9.238, 5.464, 12.144], [7.77, 2.347, 10.504], [0.539, 1.738, 5.727], [11.187, 1.072, 9.929], [9.347, 11.773, 9.547], [12.263, 13.048, 7.922], [12.244, 4.741, 14.509], [13.114, 7.392, 8.29], [1.722, 11.717, 12.867], [7.122, 4.896, 5.164], [9.929, 8.296, 10.218], [3.867, 3.451, 5.625], [6.897, 13.673, 0.005], [1.0, 9.918, 3.31], [12.593, 1.845, 1.977], [13.371, 12.553, 3.318], [0.493, 5.375, 6.545]], "Te": [[1.386, 9.034, 7.231], [5.959, 11.795, 4.299], [6.355, 8.89, 6.884], [3.06, 14.704, 2.275], [9.239, 7.716, 6.469], [5.929, 2.346, 6.811], [4.077, 7.709, 9.968], [13.7, 9.365, 0.182], [14.607, 3.299, 9.8], [3.569, 11.989, 2.216], [5.287, 8.557, 2.803], [1.919, 5.858, 9.977], [3.681, 10.148, 6.051], [5.959, 10.66, 11.575], [3.034, 3.262, 1.828], [9.91, 9.092, 2.165], [5.398, 14.511, 5.078], [7.008, 6.645, 11.199], [1.997, 9.186, 12.653], [1.134, 5.317, 13.595], [3.728, 6.676, 4.103], [10.894, 5.16, 3.57], [9.966, 10.287, 5.216], [9.088, 5.043, 7.99], [10.075, 1.254, 13.567], [5.681, 0.887, 13.933], [12.918, 13.359, 14.079], [7.929, 11.75, 6.466], [9.866, 7.371, 14.778], [14.16, 1.42, 13.142], [9.971, 11.432, 13.409], [12.757, 8.226, 4.901], [3.551, 8.888, 0.178], [8.723, 0.864, 7.412], [4.954, 4.77, 12.947], [4.879, 6.591, 7.493], [5.537, 6.442, 0.336], [4.377, 14.31, 11.921]]}}, "structure_relaxed_by_dft": {"cubic_cell_side_angstrom": 15.045, "positions_angstrom": {"Sb": [[1.036, 7.505, 4.752], [1.899, 3.366, 7.6], [6.392, 4.437, 9.338], [11.655, 13.042, 10.371], [11.975, 9.383, 12.91], [12.551, 7.659, 2.469], [7.398, 12.975, 10.87], [3.621, 13.019, 7.372], [8.015, 9.452, 13.654], [13.129, 0.937, 8.083], [2.196, 5.723, 1.417], [11.697, 11.839, 1.053], [14.38, 3.129, 0.989], [0.088, 8.249, 10.48], [11.281, 9.457, 8.831], [8.567, 0.01, 4.998], [5.163, 1.093, 9.529], [14.731, 10.72, 5.195], [11.561, 6.138, 10.61], [10.26, 3.265, 6.329], [12.117, 2.487, 11.816], [8.312, 6.661, 2.955], [6.547, 3.439, 3.651], [5.239, 11.894, 14.684], [11.525, 13.185, 4.505], [0.363, 12.231, 8.812], [7.837, 3.191, 13.156], [0.522, 12.254, 14.974], [13.817, 3.956, 5.638], [10.749, 3.53, 1.047], [3.059, 2.438, 14.163], [1.506, 1.038, 10.948]], "Se": [[2.942, 12.002, 9.614], [8.78, 2.101, 3.399], [2.714, 0.613, 8.565], [12.34, 3.708, 7.942], [15.03, 5.124, 2.787], [10.048, 13.489, 2.422], [1.011, 13.266, 6.517], [13.689, 7.011, 12.273], [7.132, 10.55, 0.837], [6.306, 13.398, 8.546], [7.383, 4.792, 1.42], [11.791, 1.115, 5.705], [13.084, 10.656, 10.812], [14.797, 14.235, 10.416], [1.677, 0.281, 0.105], [4.154, 3.374, 10.467], [8.987, 5.558, 12.683], [7.896, 2.583, 10.625], [0.3, 1.916, 6.028], [11.125, 0.929, 9.957], [9.489, 11.92, 9.387], [12.599, 13.124, 7.947], [12.706, 4.628, 14.722], [12.883, 7.28, 8.641], [1.947, 11.689, 12.813], [7.404, 5.423, 5.096], [10.05, 8.314, 10.862], [3.559, 3.527, 5.567], [7.116, 13.769, 14.921], [1.174, 9.809, 3.315], [12.355, 1.973, 2.277], [13.549, 12.309, 3.096], [0.404, 5.524, 6.916]], "Te": [[1.594, 9.149, 7.104], [6.236, 12.024, 4.303], [6.597, 9.085, 6.949], [3.062, 14.977, 2.286], [9.368, 7.802, 6.965], [5.819, 2.565, 6.652], [4.136, 7.883, 9.835], [14.029, 9.865, 15.024], [14.837, 3.142, 10.159], [3.587, 12.294, 2.066], [5.032, 8.736, 2.823], [2.017, 6.114, 10.239], [3.959, 10.484, 5.921], [6.214, 10.556, 11.565], [3.556, 3.27, 1.76], [10.304, 9.466, 2.283], [5.733, 14.796, 5.028], [6.777, 6.524, 11.486], [2.155, 9.152, 12.53], [1.199, 4.533, 13.792], [3.778, 6.523, 4.02], [10.921, 5.529, 3.492], [10.405, 10.61, 5.368], [9.244, 5.467, 8.487], [10.051, 1.498, 13.75], [5.757, 0.658, 13.943], [13.24, 13.527, 13.798], [8.141, 11.962, 6.47], [10.162, 7.66, 0.063], [14.122, 1.118, 13.419], [9.965, 11.554, 13.462], [13.03, 8.279, 5.221], [3.442, 9.083, 0.383], [8.562, 1.301, 7.544], [4.697, 5.359, 13.03], [5.051, 6.751, 7.406], [5.282, 6.889, 0.217], [4.556, 14.321, 11.821]]}}, "run_times": ["melt and quench on a learned NEP in LAMMPS, and an anneal on PET-MAD-S 1.6, 6 runs (97 to 103 atoms): 1,170 to 1,366 s each on 4 vCPUs (AMD EPYC).", "r²SCAN+rVV10 relaxation in VASP, 5 runs (97 to 103 atoms): 1,078 to 2,722 s each on 16 vCPUs (AMD EPYC).", "a step, with no result, 3 runs: 91 to 153 s each on 16 vCPUs (AMD EPYC).", "r²SCAN+rVV10 elastic constants in VASP, 5 runs (97 to 103 atoms): 1,071 to 2,195 s each on 16 vCPUs (AMD EPYC, Intel Xeon).", "HSE06 levels in VASP, 3 runs (97 to 103 atoms): 228 to 355 s each on 16 vCPUs (AMD EPYC, Intel Xeon).", "r²SCAN optical spectrum in VASP, 3 runs (97 to 103 atoms): 702 to 858 s each on 16 vCPUs (AMD EPYC)."]}